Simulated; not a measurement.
{"formula": "Rh2Si", "space_group": "Pnma", "property": "relaxed structure and ground state", "method": {"name": "r²SCAN-L", "program": "VASP 6.6.1", "in_general": "The crystal is relaxed with density functional theory in VASP, a plane-wave PAW code, using r²SCAN-L, a meta-GGA functional that takes the density's Laplacian in place of the orbitals' kinetic energy, with spin. DFT starts from a learned potential's guess (PET-MAD or PET-OMat) where that lies near the starting structure, and from the starting structure too where the guess goes far. A few collinear magnetic orders are tried wherever a moment survives, and the relaxation keeps the starting symmetry unless such an order lowers it. All this is at 0 K, for perfectly ordered crystals, without zero-point energy, spin–orbit coupling, a Hubbard U or long-range dispersion forces. VASP gives the energies, forces and stresses, and our own optimiser moves the atoms and the cell, with the stress corrected for the finite cutoff. With moments it converges badly in VASP at these settings. In our tests on 16 small magnets a tenth of its runs failed, and only four crystals had a result after four or more hours on 16 CPUs. Four elements that it doesn't take here converged in it to energies that seem too low by over 0.1 eV per atom, and a compound could do the same.", "caveats": ["In our tests this functional took one or more elements, which it isn't run on, to energies that seem too low by over 0.1 eV per atom. A compound could do the same."]}, "structure": {"cell": {"a": 5.555, "b": 3.939, "c": 7.359}, "sites": [["Rh", "4c", 0.0268, 0.25, 0.1929], ["Rh", "4c", 0.1557, 0.25, 0.5703], ["Si", "4c", 0.2271, 0.25, 0.8928]], "relaxed_in": "r²SCAN-L", "starting_structure": "a calculated one from the Materials Project", "before_relaxation": {"space_group": "Pnma", "cell": {"a": 5.457, "b": 3.926, "c": 7.376}, "sites": [["Rh", "4c", 0.027, 0.25, 0.1964], ["Rh", "4c", 0.159, 0.25, 0.5699], ["Si", "4c", 0.2232, 0.25, 0.8937]]}}, "values": {"volume_Å3_per_atom": 13.42, "density_g_per_cm3": 9.65, "formation_energy_eV_per_atom": -0.641, "band_gap_eV": 0.0, "magnetic_order": "none"}, "notes_on_the_results": {"notes": ["Relaxed Rh₂Si: space group Pnma, 12 atoms in the primitive cell, 13.42 Å³ per atom, 9.65 g/cm³", "Neighbours: Rh1 has 5 Si (1 at 2.47, 2 at 2.50 and 2 at 2.81 Å) and 8 Rh at 2.79 to 2.90 Å. Rh2 has 4 Si (1 at 2.40, 1 at 2.41 and 2 at 2.45 Å) and 8 Rh at 2.79 to 2.87 Å. Si has 9 Rh (7 at 2.40 to 2.50 and 2 at 2.81 Å). The shortest Si–Si distance is 3.48 Å.", "Formation energy: −0.641 eV per atom, from fcc Rh (space group Fm-3m) and Si (space group Fd-3m).", "Magnetism: no moments. No lower state came from starting with parallel or opposed spins.", "Band gap (r²SCAN-L): none, so it is a metal. The density of states at the Fermi level, averaged over about 0.1 eV, is 0.83 per eV per atom."]}, "run_times": {"this_calculation": ["VASP, r²SCAN-L single point, 2 runs (12 atoms, light settings): 3.6 min (36 k-points, spin-polarised) and 6.3 min (144 k-points) on 4 vCPUs.", "VASP, r²SCAN-L single point, 7 runs (12 atoms): from 2.8 min to 4.2 min (both of those: 144 k-points, spin-polarised, light settings) on 16 vCPUs (AMD EPYC), summing to 24 min.", "The learned potential PET-OMat, finite-difference Hessian to precondition DFT's relaxation (12 atoms): 9 s on 4 vCPUs (Intel Xeon).", "VASP, r²SCAN-L relaxation (12 atoms, 120 k-points, 4 steps): 8.3 min on 16 vCPUs (AMD EPYC).", "VASP, r²SCAN-L single point with band energies (12 atoms, 280 k-points, bands at 156 k-points): 6.8 min on 16 vCPUs (AMD EPYC).", "Together these used 11 vCPU-hours."]}}